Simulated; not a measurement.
{"formula": "K2CuNbSe4", "space_group": "Fddd", "property": "band gap", "method": {"name": "HSE06, without phonons or spin–orbit coupling, but for the values that name the coupling", "program": "dft", "known_error": "In our tests on nine compounds of Cu with an early transition metal, HSE06 was usually too wide, by 0.3 eV on average, and in two such oxides of Ag it was within 0.25."}, "notes": ["HSE06's band edges were sought on its k-mesh, at points where the ground state's bands lie at or near their edges, and where its own levels pointed to a narrower gap. So a place that symmetry doesn't fix is usually taken from those bands, and is only rough.", "Coordinates of k are in the reciprocal axes of the conventional cell."], "structure": {"origin_choice": 2, "cell": {"a": 5.709, "b": 13.387, "c": 23.793}, "sites": [["K", "16g", 0.125, 0.125, 0.4451], ["Cu", "8a", 0.125, 0.125, 0.125], ["Nb", "8b", 0.125, 0.125, 0.625], ["Se", "32h", 0.1213, 0.2707, 0.9327]], "relaxed_in": "r²SCAN+rVV10", "starting_structure": "a calculated one from the Materials Project"}, "values": {"band_gap_eV": 2.51, "gap_type": "indirect", "valence_top_at": "near k = (0.47, 0, 0)", "conduction_bottom_at": "zone-boundary point k = (0, 0, 1)", "least_direct_gap_eV": 2.68, "least_direct_gap_at": "Γ", "band_gap_with_spin_orbit_eV": 2.48}, "ground_state": {"method": "r²SCAN+rVV10", "program": "dft", "energy_above_hull_meV_per_atom": 0, "band_gap_eV": 1.86, "magnetic_order": "none"}, "notes_on_the_results": {"notes": ["The gap with spin–orbit coupling is HSE06's, less the 0.03 eV that the coupling takes from the gap in r²SCAN on this structure."]}, "run_times": {"this_property": ["HSE06 single point with band energies (16 atoms, 30 k-points, bands at 7 k-points): 36 s on 16 vCPUs (AMD EPYC).", "r²SCAN single point, 2 runs (16 atoms): 14 s (20 k-points) and 34 s (120 k-points) on 4 vCPUs (AMD EPYC).", "r²SCAN single point with band energies (16 atoms, 20 k-points, bands at 64 k-points): 18 s on 16 vCPUs (AMD EPYC).", "r²SCAN single point with band energies (16 atoms, 20 k-points, bands at 19 k-points): 21 s on 4 vCPUs (AMD EPYC).", "r²SCAN+SOC single point with band energies (16 atoms, 20 k-points, with a search for the band edges over many further k-points): 41 s on 16 vCPUs (AMD EPYC).", "Together these used 30 vCPU-minutes.", "Of these, the runs added for a study of the band edges with spin–orbit coupling (methods run: r²SCAN, r²SCAN+SOC) used 20 vCPU-minutes.", "A calculation may also rest on runs that weren't added for it."]}}